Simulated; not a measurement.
{"material": "amorphous WO₃", "defect": "interstitial Na", "method": "These results are calculated by density functional theory, in the hybrid HSE06 unless a key names another functional. The film is modelled by 6 periodic cells, with no surface, which were chosen from 7 for a low energy and a wide gap. First the learned potential PET-MAD-S 1.6 quenched them from the melt at about 70 K/ps, with springs to keep hot anions from pairing. r²SCAN then aged each by keeping whichever of over 100 local disturbances lowered it, and r²SCAN+rVV10 relaxed it to zero stress. Plain r²SCAN then relaxed its atoms once more. Each site is a random hollow of a cell. The film only relaxes about the defect, and isn't melted or annealed with it, so an impurity that was there during growth may be bonded otherwise. The search can move the defect by a bond or more, and to another place at each charge. Our plane-wave PAW DFT code relaxed each charge at fixed volume and spin, first in r²SCAN (500 eV) from distorted starts and from the neighbouring charges' structures, and then in HSE06 (450 eV) from the best of those, at Γ. Spin–orbit coupling and zero-point motion are left out. Charged cells have Kumagai and Oba's correction, and vertical levels that of Gake et al., both in our own code, with the film's dielectric constants from perturbation theory in r²SCAN, at Γ in one to three of its cells.", "known_error": "In our tests, mostly on vacancies, H and main-group guests in oxides and nitrides, a site's thermodynamic level in HSE06 moved by 0.05 eV in VASP at the same structures (root mean square), by 0.2 in a cell four times as large, and by 0.2 with 60% more starts, which moved a mean of six sites by 0.1. Most hardly moved, and a few by 1 eV or more. Those starts moved HSE06's vertical levels by 0.4 eV, and formation energies in both HSE06 and r²SCAN by 0.2, apart from two sites in Si₃N₄. Where we compared them, HSE06's gaps of such cells lay from about 1.5 eV under measured ones (SiO₂ and AlN) to about 1 over (Nb₂O₅), so whether a level near an edge is in a real film's gap isn't settled.", "check_against_measurements": "In HSE06, eleven vertical levels in amorphous oxides were 0.9 eV from measured absorption, photoemission and detrapping energies (root mean square), which misses our bar of 0.6, though an absorption also has the attraction that these leave out. The error in a change was 1.2 eV, against 2.1 for predicting none. HSE06's thermodynamic levels in two silicate glasses failed against redox potentials in melts: under 80% of pairs were in order, and changes were worse than predicting none. A melt compensates each charge and these cells don't, and the errors follow the defect's charge, by about 1 eV for each unit.", "definitions": "A level is the Fermi level at which two relaxed charges are equal in energy, whatever barrier lies between them. A vertical level keeps the atoms of its first charge, and has no attraction between electron and hole. Each method's edges are its own highest filled and lowest empty levels of the same cell with nothing added. They can be tail states, and they and the film's own traps can lie on the miscoordinated atoms that a fast quench leaves. U is the level at which a charge gains an electron less that at which it loses one. It is given only at sites where every carrier is on or beside the defect, and the spin on the Na changes in both steps with no bond between anions made or broken, so its mean needn't be the difference of the mean levels. A carrier counts as spread if under about half of it lies in a sphere of 15 atoms' volume. So small a cell can't hold a shallow, hydrogen-like state. A state with no unpaired electron is spin-restricted. Each method has its own state of each charge, which is the lowest that it found, except that one with a spread carrier has to be 0.7 eV lower to count, and one with a carrier trapped elsewhere 0.5 eV. Charges that weren't tried can be lower, as the film itself can trap further carriers. A bond is any contact within 0.45 Å of the covalent radii's sum that no third atom bridges at over 80°. Formation energies have the Fermi level at the method's own valence edge, and exchange atoms with bcc Na. They leave out what the glass itself gained, where undoing the defect shows a gain. If the Na held all the change, its formal valence would be the charge. An atom's spin or share is that in its Voronoi cell.", "charges_tried": ["+1", "0"], "site": "2 of 6", "place_angstrom": [-1.17, 8.42, 0.62], "the_host_cells_atoms_by_number_of_bonds_in_r2scan": {"O": {"1": 19, "2": 58, "3": 4}, "W": {"5": 15, "6": 12}}, "structure_before_relaxing_made_from_the_r2scan_host": {"lattice_angstrom": [[9.794, -2.125, -1.981], [-2.135, 13.825, -0.435], [-2.049, -0.356, 15.87]], "positions_angstrom": {"O1": [0.78, 3.39, 9.56], "O2": [3.49, 8.09, 4.12], "O3": [7.04, 2.74, 9.49], "O4": [1.78, 6.83, 13.03], "O5": [-0.27, 7.88, 4.5], "O6": [2.2, 2.24, 11.39], "O7": [0.36, 8.74, 12.01], "O8": [5.17, 2.15, 13.73], "O9": [0.74, 8.05, 9.53], "O10": [2.7, 1.98, 8.86], "O11": [0.16, 4.12, 12.23], "O12": [7.6, 4.04, 3.63], "O13": [1.6, 5.73, 10.34], "O14": [3.06, 12.86, 13.17], "O15": [6.7, 0.85, 7.59], "O16": [-3.79, 3.27, 6.78], "O17": [1.76, 8.35, 6.34], "O18": [1.14, 0.55, 2.62], "O19": [4.11, 7.85, 7.88], "O20": [4.82, 11.45, 7.98], "O21": [-0.67, 11.83, 12.25], "O22": [6.52, 8.84, 3.23], "O23": [2.65, 3.65, 4.34], "O24": [5.3, 9.58, 9.91], "O25": [6.31, 9.47, 0.43], "O26": [5.66, 7.58, 5.26], "O27": [7.62, 1.53, 2.69], "O28": [-0.51, 7.17, 7.31], "O29": [4.57, 9.78, -1.5], "O30": [6.61, 11.49, 11.21], "O31": [6.63, 1.05, 11.46], "O32": [2.16, 10.66, 11.9], "O33": [4.09, 12.03, 10.43], "O34": [2.71, 9.66, 9.32], "O35": [6.29, 10.6, 5.08], "O36": [6.04, -1.4, 5.83], "O37": [7.24, 10.96, 8.69], "O38": [0.91, 2.49, 6.71], "O39": [-0.95, 12.37, 6.04], "O40": [4.49, 6.76, 13.22], "O41": [4.12, 0.53, 11.91], "O42": [4.49, 6.75, 10.45], "O43": [-1.43, 12.28, 0.73], "O44": [1.27, 5.13, 7.83], "O45": [3.73, 10.32, 1.22], "O46": [3.11, 4.63, 12.0], "O47": [-1.84, 11.45, 8.54], "O48": [4.05, 9.77, 6.14], "O49": [-1.33, 9.64, 6.51], "O50": [4.67, 7.76, 1.75], "O51": [3.35, -2.22, 14.69], "O52": [6.8, 6.34, 3.0], "O53": [5.23, 2.81, 2.49], "O54": [-1.17, 12.67, 15.07], "O55": [3.34, 6.13, 5.99], "O56": [4.64, 10.45, 12.72], "O57": [8.07, -0.23, 9.7], "O58": [1.12, 7.19, -2.17], "O59": [-1.34, 3.92, 7.62], "O60": [4.84, 0.87, 9.53], "O61": [8.77, 12.58, -2.27], "O62": [6.22, 11.8, -0.82], "O63": [7.95, -0.48, 4.18], "O64": [2.14, -0.45, 10.26], "O65": [5.45, 3.62, 5.12], "O66": [0.21, 10.73, 9.99], "O67": [8.89, 9.77, 1.45], "O68": [9.02, -2.04, 2.27], "O69": [4.41, 5.65, 3.75], "O70": [6.64, -0.77, 1.62], "O71": [-0.5, 9.56, 14.3], "O72": [-0.48, 2.97, 0.3], "O73": [-2.44, 10.33, 10.89], "O74": [-2.66, 11.1, 14.05], "O75": [-1.06, 5.86, 9.65], "O76": [9.3, 0.35, 1.03], "O77": [1.97, 3.11, 1.66], "O78": [3.4, 3.76, 6.96], "O79": [1.06, 7.68, 15.47], "O80": [2.87, 8.23, 11.2], "O81": [6.25, 12.9, 6.28], "W82": [-1.37, 7.89, 5.78], "W83": [4.08, 8.39, 9.59], "W84": [7.8, 10.71, 0.57], "W85": [3.86, 4.46, 5.2], "W86": [0.3, 6.44, 8.84], "W87": [5.02, 11.34, 6.17], "W88": [3.14, 0.95, 10.46], "W89": [7.45, 0.43, 5.83], "W90": [0.37, 7.89, 13.74], "W91": [-0.54, 11.38, 13.96], "W92": [6.66, 1.11, 9.43], "W93": [7.64, 9.24, 4.65], "W94": [8.11, -0.36, 2.34], "W95": [3.12, 11.07, 13.69], "W96": [0.65, 2.07, 1.54], "W97": [-1.53, 11.64, 10.33], "W98": [1.44, 4.02, 11.14], "W99": [1.84, 3.31, 7.85], "W100": [6.46, 2.58, 3.63], "W101": [1.38, 9.58, 10.7], "W102": [4.5, 9.05, 0.44], "W103": [3.37, 8.0, 5.96], "W104": [5.62, 11.82, 9.71], "W105": [3.34, 6.47, 12.02], "W106": [5.26, 7.28, 3.53], "W107": [-3.26, 12.57, 14.91], "W108": [5.8, 0.74, 13.03], "Na109": [-1.17, 8.42, 0.62]}}, "gap_in_hse06_ev": 3.94, "gap_in_r2scan_ev": 2.89, "levels": [{"charges": "+1/0", "above_valence_edge_in_hse06_ev": 3.48, "below_conduction_edge_in_hse06_ev": 0.45, "above_valence_edge_in_r2scan_ev": 2.72, "notes_on_hse06": ["Here a carrier lies mainly on the film's atoms beyond the defect's first neighbours at charge 0, in a trap that the film has anyway or that the defect made."]}], "states_in_hse06": [{"charge": "+1", "unpaired_electrons": 0, "lowest_of_the_charges_tried_at_fermi_levels": "below 3.48 eV", "formation_energy_in_r2scan_ev": -5.28, "correction_included_in_hse06_ev": 0.19, "bonds_of_the_added_Na": "O at 2.37, O at 2.50, O at 2.53, O at 2.76 Å", "unpaired_electrons_tried_in_either_method": [0], "starts": {"HSE06": 1, "r²SCAN": 6}, "largest_force_ev_per_angstrom": 0.025, "relaxed_positions_of_atoms_that_moved_over_0.15_angstrom": {"O39": [-0.9, 12.25, 6.13], "O40": [4.6, 6.7, 13.05], "O47": [-1.89, 11.3, 8.63], "O67": [8.97, 9.93, 1.47], "O73": [-2.29, 10.28, 11.08], "Na109": [-0.89, 9.35, -2.71]}}, {"charge": "0", "unpaired_electrons": 1, "carriers": "some trapped elsewhere in the film", "lowest_of_the_charges_tried_at_fermi_levels": "above 3.48 eV", "formation_energy_in_r2scan_ev": -2.55, "bonds_of_the_added_Na": "O at 2.37, O at 2.49, O at 2.52, O at 2.76 Å", "atoms_with_most_spin": [{"atom": "W95", "spin": 0.58, "from_the_added_atom_angstrom": 6.3, "bonds": "O at 1.74, O at 1.92, O at 1.96, O at 2.00, O at 2.03, O at 2.08 Å"}], "unpaired_electrons_tried_in_either_method": [1], "starts": {"HSE06": 2, "r²SCAN": 13}, "largest_force_ev_per_angstrom": 0.014, "relaxed_positions_of_atoms_that_moved_over_0.15_angstrom": {"O3": [6.87, 2.72, 9.43], "O39": [-0.91, 12.24, 6.16], "O40": [4.57, 6.69, 13.08], "O47": [-1.89, 11.28, 8.64], "O58": [1.13, 7.35, -2.11], "O67": [8.97, 9.92, 1.5], "O73": [-2.28, 10.27, 11.09], "W90": [0.45, 7.97, 13.86], "Na109": [-0.86, 9.34, -2.73]}}]}